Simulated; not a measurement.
{"formula": "Ti3WAl", "space_group": "C2/m", "property": "magnetic ground state among collinear orders", "method": {"name": "r²SCAN", "program": "dft", "known_error": "On metals with no moment on V to Ni or in an f shell in our tests, it told rightly whether a magnet has a net moment or is an antiferromagnet in 4 of 7, gave moments to 7 of 18 that have no magnetic order, and made weak magnets' moments several times too large. Its competing phases and elements may have used any of our builds. Put on one zero, their energies agreed within 0.13 meV per atom in nine of ten, but about one magnetic run in fifty ended in another state."}, "notes": ["The moments are spins alone, and a site's is that within a sphere whose radius is about 0.4 of its atom's shortest bond.", "A label such as Ti1 counts that element's sites, in the structure's order.", "The values with spin–orbit coupling rest on a further run, with no atom moved and the spins started along c. All the others leave it out.", "The polarisation is averaged over about 0.1 eV.", "r²SCAN can give a metal moments that are too large, or that the real one lacks, and can choose the wrong order."], "caution": "Some of these results are doubtful; see the notes after them.", "structure": {"cell": {"a": 9.765, "b": 4.54, "c": 7.727, "beta": 106.67}, "sites": [["Ti", "4i", 0.055, 0, 0.351], ["Ti", "4i", 0.2524, 0, 0.7593], ["Ti", "4i", 0.4411, 0, 0.14], ["W", "4i", 0.1412, 0, 0.0495], ["Al", "4i", 0.3556, 0, 0.4458]], "relaxed_in": "r²SCAN", "starting_structure": "a calculated one from the Alexandria database"}, "values": {"magnetic_order": "ferromagnetic", "kind_of_order_is_decided_in_this_method": true, "net_moment_μB_per_formula_unit": 1.03, "magnetisation_T": 0.15, "site_moments_μB": {"Ti1": 0.55, "Ti2": -0.15, "Ti3": 0.44, "W": -0.08}, "spin_polarisation_at_fermi_level_percent": 14, "with_spin_orbit": {"sizes_of_spin_moments_μB": {"Ti": {"from": 0.14, "to": 0.56}}, "net_spin_moment_μB_per_formula_unit": 1.04}, "without_it_on_the_same_k_points": {"sizes_of_spin_moments_μB": {"Ti": {"from": 0.15, "to": 0.56}}, "net_spin_moment_μB_per_formula_unit": 1.04}, "list_of_orders": [{"order": "parallel spins", "energy_meV_per_magnetic_atom": 0}, {"order": "spins opposed in none of the Ti3–Ti3 pairs at 2.73 Å, none of the Ti1–Ti1 pairs at 2.81 Å, all of the Ti3–Ti3 pairs at 4.37 Å, none of the Ti1–Ti3 pairs at 4.43 Å and all of the Ti1–Ti1 pairs at 4.46 Å", "energy_meV_per_magnetic_atom": 4.8}, {"order": "spins opposed in none of the Ti1–Ti1 pairs at 2.81 Å and half at 4.46 Å (0.5 μB on only half of the Ti)", "energy_meV_per_magnetic_atom": 7.3}, {"order": "spins opposed in all of the Ti3–Ti3 pairs at 2.73 Å, none of the Ti1–Ti1 pairs at 2.81 Å, all of the Ti3–Ti3 pairs at 4.37 Å, all of the Ti1–Ti3 pairs at 4.43 Å and none of the Ti1–Ti1 pairs at 4.46 Å (0.3 μB on Ti)", "energy_meV_per_magnetic_atom": 13.9}]}, "ground_state": {"method": "r²SCAN", "program": "dft", "energy_above_hull_meV_per_atom": 60}, "notes_on_the_results": {"notes": ["By their coarse meshes of k-points, the list's energies can be several meV off.", "This is the lowest state found from 27 collinear starts. The list's distances and energies, per magnetic atom, are from rougher runs with fewer k-points, on the structure relaxed from parallel spins. With the two compared states relaxed and with the full k-points, the best other state lies 4.6 meV per magnetic atom higher. The list leaves out further states, from +7.7 up. The atoms that count as magnetic here are 2/3 of the Ti."]}}